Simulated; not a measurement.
{"formula": "La2ZnS4", "space_group": "Pnma", "property": "refractive index and optical absorption", "method": {"name": "r²SCAN+rVV10 by independent particles, moved to HSE06's gap, without excitons, local fields, phonons or spin–orbit coupling", "program": "dft", "known_error": "In our tests on 54 crystals with direct gaps over 1.2 eV, it missed the refractive index measured below the gap by 3% on average, while Abbe numbers were about a quarter too high, and absorption near the edge was often only half the measured."}, "notes": ["r²SCAN+rVV10 misplaces the f levels of La, so the transitions from or to them are unreliable.", "The onsets share the error of HSE06's gap. In our tests on 150 semiconductors to which it gave 1 to 4 eV, HSE06 missed the measured gap by 0.3 eV on average, and was up to about 1 eV too narrow in ionic ones.", "The remaining notes are on the crystal's structure and ground state.", "The gap in r²SCAN+rVV10 is typically 20 to 30% too narrow, by our tests."], "values": {"refractive_index_at_long_wavelengths": 2.3, "electronic_permittivity": 5.28, "refractive_index_at_589_nm": 2.42, "refractive_index_at_589_nm_by_polarisation": {"along a": 2.42, "along b": 2.44, "along c": 2.39}, "birefringence_at_long_wavelengths": 0.046, "birefringence_at_589_nm": 0.056, "abbe_number": 15, "onset_of_direct_absorption_at_1_per_μm_eV": 3.67, "onset_above_band_gap_eV": 0.09, "onset_of_direct_absorption_at_10_per_μm_eV": 4.04, "direct_absorption_at_589_nm_per_μm": 0, "efficiency_of_an_ideal_solar_cell_0.5_μm_thick_by_direct_absorption_percent": 0.6}, "structure": {"cell": {"a": 14.112, "b": 8.438, "c": 6.4}, "sites": [["La", "4a", 0, 0, 0], ["La", "4c", 0.229, 0.25, 0.4829], ["Zn", "4c", 0.4051, 0.25, 0.9066], ["S", "4c", 0.0616, 0.25, 0.7329], ["S", "4c", 0.4101, 0.25, 0.2645], ["S", "8d", 0.1693, 0.5291, 0.2515]], "relaxed_in": "r²SCAN+rVV10", "starting_structure": "a guess, made by putting other elements into another crystal's structure, and relaxing or resizing it with learned potentials"}, "ground_state": {"method": "r²SCAN+rVV10", "program": "dft", "energy_above_hull_meV_per_atom": 95, "magnetic_order": "none"}, "notes_on_the_results": {"notes": ["Every transition is moved up by 0.56 eV, which makes the least direct gap 3.58 eV, as in HSE06. That is also its band gap.", "The transition across r²SCAN+rVV10's least direct gap, at Γ, is weak: its Kane energy 2|p|²/m is 0.34 eV, as a mean over polarisations (0.67 along a, 0.00 along b and 0.34 along c). That is summed over the 2 transitions within about 0.03 eV of the lowest. The first transition at that point whose mean Kane energy is 1 eV or more lies 0.56 eV higher.", "Some polarisation reaches 1 per μm at 3.65 eV, and at 3.84 eV all of them do, a spread of 0.19 eV. By axis, it is first reached at 3.76 eV along a, 3.65 eV along b and 3.84 eV along c.", "Up to 11 eV, the mean ε₂, smoothed by 0.1 eV, has peaks of 8.0 at 4.8 eV and 6.3 at 7.8 eV."]}, "run_times": {"this_property": ["HSE06 single point with band energies (28 atoms, 8 k-points, bands at 6 k-points): 25 s on 32 vCPUs (AMD EPYC).", "r²SCAN+rVV10 single point with independent-particle optics (28 atoms, 24 k-points, 12-point k-mesh for the optics, 348 bands, k·p interpolation between the k-points): 5.1 min on 4 vCPUs (AMD EPYC).", "r²SCAN+rVV10 single point with independent-particle optics (28 atoms, 24 k-points, 1 k-point for the optics, 154 empty bands): 39 s on 16 vCPUs (AMD EPYC).", "Together these used 44 vCPU-minutes."]}}